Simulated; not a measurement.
{"formula": "C12H8F2OS", "space_group": "P-1", "property": "orbital make-up of the electronic states", "method": {"name": "r²SCAN+rVV10, with Löwdin's projections of the states", "program": "our DFT code", "known_error": "In our tests on 61 crystals, our DFT code and VASP agreed within 0.05 eV on a centre and 1 point on a share nine times in ten, but another choice of orbitals often changes a share by 10 to 60% of itself, and typically moves a centre by 0.1 eV, or by 0.3 for an early metal's d and 0.7 for a metal's p."}, "notes": ["Our DFT code projects the states on free atoms' orbitals, made orthogonal by Löwdin's method, and our own script averages over energy, so counts and shares are approximate.", "A shell's centre is the mean energy of the middle 80% of its filled states, over all its element's atoms, and its marks are the means around their 10% and 90% points. Its count includes its share of the bonds, so a formally empty shell has one too.", "Energies are from the valence-band top, and states are counted down to −12 eV. A shell may have gaps between its marks, so its centre is a mean and needn't be a level. Weight in a distant band can pull a mark far out, and the centre too.", "The shares of the highest filled and the lowest empty state are means over any states that are degenerate with them. Those within 0.3 eV can differ, since a flatter band nearby can outweigh that state.", "The rest of the states lies in shells that aren't named, such as most elements' outer s, or in no orbital, as between the atoms.", "The remaining notes are on the crystal's structure and ground state.", "In a crystal of molecules, the gap in r²SCAN+rVV10 was typically 35 to 45% narrower than by G₀W₀ in our tests."], "caution": "Some of these results are doubtful; see the notes after them.", "structure": {"cell": {"a": 6.769, "b": 8.596, "c": 8.732, "alpha": 110.18, "beta": 95.48, "gamma": 88.51}, "sites": [["C", "2i", 0.1501, 0.2114, 0.1247], ["C", "2i", 0.1689, 0.1983, 0.2798], ["C", "2i", 0.1733, 0.364, 0.1053], ["C", "2i", 0.2119, 0.3361, 0.4199], ["C", "2i", 0.2136, 0.4979, 0.2463], ["C", "2i", 0.235, 0.4902, 0.4046], ["C", "2i", 0.2762, 0.6503, 0.5358], ["C", "2i", 0.2808, 0.7855, 0.4814], ["C", "2i", 0.3079, 0.6823, 0.7037], ["C", "2i", 0.3105, 0.9473, 0.5828], ["C", "2i", 0.3418, 0.8445, 0.8093], ["C", "2i", 0.3424, 0.9758, 0.7504], ["H", "2i", 0.1144, 0.1031, 0.0172], ["H", "2i", 0.1467, 0.0783, 0.2905], ["H", "2i", 0.1584, 0.3755, -0.015], ["H", "2i", 0.2246, 0.3248, 0.5402], ["H", "2i", 0.3062, 0.5816, 0.7517], ["H", "2i", 0.3105, 0.0488, 0.5362], ["H", "2i", 0.3656, 0.8683, 0.9398], ["H", "2i", 0.3687, 0.1016, 0.8334], ["O", "2i", 0.2346, 0.7868, 0.1436], ["S", "2i", 0.2422, 0.7074, 0.2648], ["F", "2i", -0.0107, 0.7308, 0.2851], ["F", "2i", 0.4953, 0.6742, 0.2615]], "relaxed_in": "r²SCAN+rVV10", "starting_structure": "a measured one from the Crystallography Open Database"}, "values": {"filled_shells": {"C 2p": {"electrons_per_atom": 2.8, "centre_eV": -4.69, "lower_mark_eV": -9.4, "upper_mark_eV": -1.0}, "H 1s": {"electrons_per_atom": 0.7, "centre_eV": -5.7, "lower_mark_eV": -9.7, "upper_mark_eV": -3.1}, "O 2p": {"electrons_per_atom": 4.7, "centre_eV": -3.92, "lower_mark_eV": -7.4, "upper_mark_eV": -2.0}, "S 3p": {"electrons_per_atom": 1.7, "centre_eV": -7.94, "lower_mark_eV": -10.3, "upper_mark_eV": -4.5}, "F 2p": {"electrons_per_atom": 5.4, "centre_eV": -4.43, "lower_mark_eV": -7.7, "upper_mark_eV": -2.6}}, "shares_within_0.3_eV_of_the_valence_band_top_percent": {"C 2p": 97, "F 2p": 2, "the rest": 1}, "shares_within_0.3_eV_of_the_conduction_band_bottom_percent": {"C 2p": 88, "S 3p": 4, "F 2p": 4, "O 2p": 1, "the rest": 4}, "shares_of_the_highest_filled_state_percent": {"C 2p": 97, "F 2p": 2}, "shares_of_the_lowest_empty_state_percent": {"C 2p": 88, "S 3p": 4, "F 2p": 3, "the rest": 4}}, "ground_state": {"method": "r²SCAN+rVV10", "program": "our DFT code", "energy_above_hull_meV_per_atom": 290, "magnetic_order": "none"}, "notes_on_the_results": {"notes": ["What a shell has below the lowest energy that is counted, as in the 2s bands of N, O and F, is left out, so its count can be short. That limit may run through a band here, so the marks and centres of S 3p may depend on it."]}, "run_times": {"this_property": ["Our DFT code, r²SCAN+rVV10 single point with density of states (48 atoms, 36 k-points, 441-point k-mesh for the density of states): 92 s on 16 vCPUs (AMD EPYC)."]}}